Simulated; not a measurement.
{"formula": "Pb2ZrTiO6", "space_group": "R3m", "property": "point defect", "of": {"defect": "interstitial Co"}, "method": {"name": "r²SCAN supercell at one k-point, searched from several starting structures in PBEsol, relaxed in VASP, given its energies by single points in our DFT code, corrected for its size, and set against HSE06's band edges, with VASP's changes of energy in a larger supercell of 130 atoms", "program": "VASP 6.6.1 for the supercells' structures, with our DFT code for their energies, our DFT code for the band edges and the permittivity, and pydefect 0.10.1 for the correction", "known_error": "Twenty-nine levels of Ti to Cu, nearly all in tetrahedral semiconductors, were 0.2 eV from measured ones on average, but both in gaps of over 3.5 eV were 0.8 too high; formation energies were 0.5 eV off for Schottky and Frenkel pairs, nearly all in halides, and a like calculation of neutral oxygen vacancies was 0.8 eV off; those tests had no larger supercell. All those tests but the oxygen vacancies' had VASP's energies for the supercells, and not our DFT code's. The cells weren't relaxed again in our DFT code, which would usually change the energies only slightly. A capture's relaxation and emission peak are more sensitive to that."}, "notes": ["Charges from +4 to +1 were calculated, in a supercell of 60 atoms whose images lie 10.0 Å apart. There, at one mean-value k-point, away from Γ, VASP relaxed 34 defect structures with PBEsol, and then, with r²SCAN, the best at each charge that the defect held. A relaxation stops, often at its first step in the second functional, once it is predicted to gain under 4 meV more in the first or 8 meV in the second, and that gain is counted. One that runs out of steps may have up to 50 meV left. The size correction (after Kumagai and Oba) uses a static permittivity of 30 to 171 by axis.", "The remaining notes are on the crystal's structure and ground state.", "In a wide-gap oxide of Ti, V, Nb, Ta, Mo or W, the gap in r²SCAN is typically 0 to 15% below the measured edge of absorption, by our tests."], "caution": "Some of these results are doubtful; see the notes after them.", "values": {"host_band_gap_eV": 3.88, "stable_charges": [4, 3, 2, 1, 0], "further_charges_may_be_stable": true, "transition_levels": [{"charges": "+4/+3", "above_valence_band_eV": 0.6, "below_conduction_band_eV": 3.29}, {"charges": "+3/+2", "above_valence_band_eV": 1.45, "below_conduction_band_eV": 2.43}, {"charges": "+2/+1", "above_valence_band_eV": 2.46, "below_conduction_band_eV": 1.43}, {"charges": "+1/0", "above_valence_band_eV": null, "below_conduction_band_eV": null}], "formation_energy_with_fermi_level_at_valence_band_top_eV": {"+4": -4.88, "+3": -4.29, "+2": -2.83, "+1": -0.38, "0": null}, "formation_energy_with_fermi_level_in_mid_gap_eV": 1.05, "growth_for_these_energies": {"favours_the_defect": "most", "chemical_potentials_from_elements_at_0_K_eV": {"Co": 0.0}, "in_equilibrium_with": ["elemental Co"]}, "unpaired_electrons": {"+4": 3, "+3": 2, "+2": 1, "+1": null}, "capture_of_a_carrier": {"charge_before": 3, "captures": "electron", "zero_phonon_line_eV": 2.43, "relaxation_energy_eV": 0.75, "mean_phonon_energy_meV": 64, "huang_rhys_factor": 11.6, "classical_barrier_to_nonradiative_capture_eV": 0.95, "emission_peak_if_radiative_eV": 1.68, "emission_width_at_300_K_eV": 0.56}}, "structure": {"cell": {"a": 5.735, "c": 14.245}, "sites": [["Pb", "3a", 0, 0, 0], ["Pb", "3a", 0, 0, 0.4975], ["Zr", "3a", 0, 0, 0.7296], ["Ti", "3a", 0, 0, 0.2297], ["O", "9b", 0.1667, 0.8333, 0.2936], ["O", "9b", 0.1768, 0.8232, 0.7987]], "relaxed_in": "r²SCAN", "starting_structure": "a calculated one from the Materials Project"}, "ground_state": {"method": "r²SCAN", "program": "our DFT code", "energy_above_hull_meV_per_atom": 31, "magnetic_order": "none"}, "notes_on_the_results": {"notes": ["Aligned by the mean electrostatic potential, HSE06's valence-band top lies 0.43 eV below r²SCAN's, and its conduction-band bottom 0.46 eV above r²SCAN's, whose gap is 2.99 eV with the supercell's settings. These values leave out spin–orbit coupling, which narrows the ground state's gap by 0.04 eV. Unless it is said below, a deep level stays put while those edges move, so its depth changes by that edge's shift.", "The formation energies and levels are from single points in our DFT code with r²SCAN, at the same k-point, on the structures that VASP relaxed: the perfect cell's and the defect's at charges of +4, +3, +2 and +1. The elements' energies are our DFT code's too, as the chemical potentials are. The structures, the spins, the orbitals that decide which states count, the band masses, the changes in the larger supercell and the relaxation that follows a capture are VASP's. So are r²SCAN's own gap and band edges above, and the energy by which the perfect crystal traps a carrier, which therefore compares only roughly with the energies here.", "With r²SCAN, VASP also relaxed the states that are stable or nearly so in a larger supercell, of 130 atoms whose images lie 12.8 Å apart, and corrected them likewise. That changed their energies by +0.06 eV at +4, +0.11 eV at +3, +0.13 eV at +2 and +0.10 eV at +1. The results include those changes, while the structures, the relaxation that follows a capture and any other state's energy are the first cell's. Counting from the valence-band top, the first cell alone gave (+4/+3) at 0.55 eV; (+3/+2) at 1.43 eV; (+2/+1) at 2.49 eV; (+1/0) not settled. A still larger cell might move the formation energy by up to as much again, either way.", "The level (+1/0) isn't given: a further electron may well be held like the one before it, but this method can't show how deeply. It isn't known whether the defect can turn negative.", "At a charge of +3, with two unpaired electrons and 83% of the atoms' spin on one Co, it has 4 O at 1.86 Å, and one Pb atom has moved 0.8 Å away from it. At a charge of +2, with one unpaired electron and 74% of the atoms' spin on one Co, it has 4 O at 1.93 Å, and one Pb atom has moved 0.7 Å away from it. At a charge of +4, with three unpaired electrons and 63% of the atoms' spin on one Co, it has 4 O at 1.82 Å, and one Pb atom has moved 0.7 Å away from it. At a charge of +1, with two unpaired electrons and 83% of the atoms' spin on one Co, it has 4 O at 2.07 to 2.14 Å.", "At a charge of +3 the defect can capture an electron from the conduction-band bottom, which frees 2.43 eV. The atoms then move, and give 0.75 eV to phonons, so the emission peaks at 1.68 eV. Of that relaxation, 0.33 eV is the correction for the cell's size, mostly for the ions' polarisation beyond it. The motion and its forces are only those within the cell. By the forces that set off that motion, the phonons' mean energy is 64 meV, and so the Huang–Rhys factor is 12. That makes the band 0.52 eV wide at half its height in the cold, and 0.56 eV at 300 K. The two states' parabolas cross 0.95 eV up, which is the classical barrier to capture without light. Any error in HSE06's gap passes into these energies. Stiff modes rule the phonons' mean energy, so the Huang–Rhys factor is a lower bound. This isn't the light of a transition within Co's own d or f shells, which wasn't calculated. The electron is taken from its band's edge, though by this method it first traps itself in this crystal, by 0.39 eV, which would lower the zero-phonon line by as much. In our tests in GaN, this method's emission peaks were 0.15 to 0.9 eV too low.", "At a charge of +3 at least one starting structure didn't settle, or rearranged the whole cell, and is left out. Where Co has a partly filled d or f shell, its levels are less sure, since r²SCAN misplaces such a shell. The spin isn't settled, since in the first supercell, with no unpaired electrons the charge of +1 lies only about 0.04 eV higher than with two.", "These numbers aren't settled, and are only for information. With the Fermi level at the valence-band top, the formation energy came out at 3.50 eV or less at a charge of 0. A bound isn't a run's energy, but that of the next charge with a weakly bound carrier added.", "With the Fermi level less than 1.43 eV above the valence-band top its energy is below zero, so it would form until it had pushed the Fermi level back.", "No charge more positive than +4 was calculated, though it may reach one, so a level may be missing, and the formation energy too high. Only its likeliest places were calculated, so a lower one may have been missed. Only the nearest neighbours are listed, so longer bonds may be left out. In such a compound of Pb and Ti, HSE06's gap may be too wide as well as too narrow, and the levels' depths err with it. The edges' error also passes into the formation energies of charged states, and of those with a shallow or localised carrier.", "The functionals r²SCAN, HSE06 and DD-RSH-CAM agree that this defect can turn positive (a donor level), and that it is stable at a charge of +4, +3, +2, +1 and 0. A level counts here however deep it is, and needn't dope the crystal. Further charges may be stable in each. Of the levels that can be compared, (+4/+3) differs most: r²SCAN, HSE06 and DD-RSH-CAM put it 15%, 4% and 4% of the way up their gaps, and differ by 11% of the gap. Levels that aren't settled in r²SCAN, HSE06 or DD-RSH-CAM are left out of this comparison, and the functionals may differ more on those. These results aren't independent: each hybrid starts from r²SCAN's structures and spins and tries no other charge, and r²SCAN takes HSE06's band edges. The programs differ too, since r²SCAN's energies are our DFT code's and a hybrid's are VASP's, which can account for part of any disagreement. In r²SCAN, the two programs put this defect's levels up to 0.07 eV apart, or 1.7% of the gap.", "The remaining notes are on the crystal's structure and ground state.", "Another structure of this formula, one from the Materials Project in space group P4mm, lies 10 meV per atom below the crystal."]}, "run_times": {"this_property": ["Our DFT code, r²SCAN single point, 6 runs: from 6 s (10 atoms, 4×4×4 k-mesh) to 2.2 min (61 atoms, 1 k-point, spin-polarised, charged cell) on 4 vCPUs, summing to 6.2 min.", "Our DFT code, HSE06 single point with band energies (10 atoms, 50 k-points, bands at 3 k-points): 34 s on 16 vCPUs (AMD EPYC).", "Our DFT code, r²SCAN single point with band energies (10 atoms, 5×5×5 k-mesh, bands at 4 k-points): 7 s on 4 vCPUs (AMD EPYC).", "Our DFT code, r²SCAN DFPT Γ-point phonons, permittivity and Born charges with their ground state (10 atoms, 4×4×4 k-mesh, further k-points of its own for the field's response): 17 s on 16 vCPUs (AMD EPYC).", "Our DFT code, r²SCAN DFPT Γ-point phonons with their ground state (10 atoms, 320 k-points): 36 s on 16 vCPUs (AMD EPYC).", "pydefect, finite-size charge corrections, 49 runs: 1 to 4 s each on 4 vCPUs, summing to 1.9 min.", "Its runs, timed or not, include those on the perfect crystal, and any on an element, but not those behind its hull of competing phases."]}}